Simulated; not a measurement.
{"formula": "In5P3S3", "space_group": "Pmm2", "property": "band gap", "method": {"name": "HSE06, without phonons or spin–orbit coupling, but for the values that name the coupling", "program": "dft", "known_error": "In our tests on 150 semiconductors to which it gave 1 to 4 eV, HSE06 missed the measured gap by 0.3 eV on average, and was up to about 1 eV too narrow in ionic ones."}, "notes": ["Coordinates of k are in the reciprocal axes of the conventional cell."], "structure": {"cell": {"a": 4.084, "b": 12.206, "c": 5.789}, "sites": [["In", "1a", 0, 0, 0], ["In", "2g", 0, 0.3456, 0.0117], ["In", "2h", 0.5, 0.1722, 0.5046], ["P", "1c", 0.5, 0, 0.2577], ["P", "2g", 0, 0.174, 0.761], ["S", "1b", 0, 0.5, 0.7552], ["S", "2h", 0.5, 0.3451, 0.2736]], "relaxed_in": "r²SCAN+rVV10", "starting_structure": "a calculated one, made by putting other elements into a structure from the Materials Project or the Crystallography Open Database and relaxing it with the learned potential PET-OMat"}, "values": {"band_gap_eV": 1.73, "gap_type": "direct", "valence_top_at": "Γ", "conduction_bottom_at": "Γ", "least_direct_gap_eV": 1.73, "band_gap_with_spin_orbit_eV": 1.73}, "ground_state": {"method": "r²SCAN+rVV10", "program": "dft", "energy_above_hull_meV_per_atom": 42, "band_gap_eV": 1.14, "magnetic_order": "none"}, "notes_on_the_results": {"notes": ["The valence bands are as high at the zone-boundary point k = (0, 0.5, 0), to within 0.01 eV.", "Spin–orbit coupling doesn't change the gap in r²SCAN on this structure, and so is taken not to change HSE06's."]}, "run_times": {"this_property": ["HSE06 single point with band energies (11 atoms, 64 k-points, bands at 1 k-point): 30 s on 16 vCPUs (Intel Xeon).", "r²SCAN single point, 2 runs (11 atoms): 15 s (32 k-points) and 25 s (140 k-points) on 4 vCPUs (AMD EPYC).", "r²SCAN single point with band energies (11 atoms, 32 k-points, bands at 72 k-points): 10 s on 16 vCPUs (AMD EPYC).", "r²SCAN single point with band energies (11 atoms, 32 k-points, bands at 4 k-points): 12 s on 4 vCPUs (AMD EPYC).", "r²SCAN+SOC single point with band energies (11 atoms, 32 k-points, with a search for the band edges over many further k-points): 52 s on 16 vCPUs (AMD EPYC).", "Together these used 28 vCPU-minutes.", "Of these, the runs added for a study of the band edges with spin–orbit coupling (methods run: r²SCAN, r²SCAN+SOC) used 20 vCPU-minutes.", "A calculation may also rest on runs that weren't added for it."]}}